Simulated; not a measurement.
{"formula": "Li4Y3BiS8", "space_group": "R-3m", "property": "relaxed structure and formation energy", "method": {"name": "r²SCAN", "program": "dft", "known_error": "On compounds other than oxides and halides in our tests, it missed measured formation enthalpies by 0.06 eV per atom and volumes by 1.6% on average. Its competing phases and elements may have used any of our builds. Put on one zero, their energies agreed within 0.13 meV per atom in nine of ten, but about one magnetic run in fifty ended in another state."}, "notes": ["A learned potential took the relaxation's first steps, and DFT finished it. No distortion of lower symmetry was looked for, except any that an order of spins or orbitals brings, so the crystal may be unstable against one.", "The values with spin–orbit coupling rest on a further run, with no atom moved. All the others leave it out. In our tests on four compounds of Pb, formation energies lay 0.12 eV per atom below measured enthalpies on average without the coupling, and 0.03 below with it.", "The hull is built from a list of measured and predicted phases of these elements, in the same method. Most of those were relaxed by a learned potential and then loosely by DFT, which in a few left the potential's cell as it was.", "In our tests the cohesive energies of 22 transition metals missed by 0.4 eV per atom on average, and a compound carries its elements' errors in proportion.", "Without spin–orbit coupling, which lowers free atoms of Tl, Pb, Bi and Po, the cohesive energy is too high.", "A label such as Li1 counts that element's sites, in the structure's order.", "Our list of phases has no other structure of this formula, so none was compared.", "Without spin–orbit coupling, the gap in r²SCAN of a compound of Pb, Bi or Po can be far wider than the real one, as it is in PbTe and Bi₂Te₃.", "With spin–orbit coupling a gap in r²SCAN is usually too narrow, so it needn't be nearer the real one than the gap without."], "caution": "Some of these results are doubtful; see the notes after them.", "values": {"formation_energy_eV_per_atom": -1.801, "energy_above_hull_meV_per_atom": 3, "cohesive_energy_eV_per_atom": 4.59, "band_gap_eV": 2.39, "density_g_per_cm3": 3.8, "volume_Å3_per_atom": 20.74, "magnetic_order": "none", "formation_energy_with_spin_orbit_eV_per_atom": -1.778, "band_gap_with_spin_orbit_eV": 2.15, "dimensions_of_bonding": 3, "is_polar": false, "nearest_neighbours_Å": {"Li–S": 2.7, "Y–S": 2.74, "Bi–S": 2.79}, "neighbours": {"Li1": "6 S at 2.70 Å [LiS₆ octahedron]", "Li2": "6 S at 2.75 Å [LiS₆ octahedron, angles 87 to 93°]", "Y": "6 S at 2.74 Å [YS₆ octahedron]", "Bi": "6 S at 2.79 Å [BiS₆ octahedron]", "S1": "3 Y at 2.74 Å and 3 Li at 2.75 Å", "S2": "3 Li (1 at 2.70 and 2 at 2.75 Å), 2 Y at 2.74 Å and 1 Bi at 2.79 Å"}, "shortest_distances_of_other_pairs_Å": {"Li–Y": 3.84, "Li–Bi": 3.84, "Li–Li": 3.93, "Y–Y": 3.93, "Y–Bi": 3.93}, "lowest_mixture_of_other_formulas": [{"formula": "LiYS2", "space_group": "R-3m", "share_of_atoms": 0.75, "formation_energy_eV_per_atom": -2.123, "structure_is_from": "the Materials Project"}, {"formula": "LiBiS2", "space_group": "R-3m", "share_of_atoms": 0.25, "formation_energy_eV_per_atom": -0.849, "structure_is_from": "the Materials Project"}], "energy_above_that_mixture_meV_per_atom": 3}, "structure": {"cell": {"a": 7.86, "c": 18.608}, "sites": [["Li", "3a", 0, 0, 0], ["Li", "9e", 0.5, 0, 0], ["Y", "9d", 0.5, 0, 0.5], ["Bi", "3b", 0, 0, 0.5], ["S", "6c", 0, 0, 0.2494], ["S", "18h", 0.1637, 0.8363, 0.0823]], "relaxed_in": "r²SCAN", "before_relaxation": {"source": "a calculated one from the Alexandria database", "space_group": "R-3m", "cell": {"a": 7.875, "c": 18.647}, "sites": [["Li", "3a", 0, 0, 0], ["Li", "9e", 0.5, 0, 0], ["Y", "9d", 0.5, 0, 0.5], ["Bi", "3b", 0, 0, 0.5], ["S", "6c", 0, 0, 0.2497], ["S", "18h", 0.1636, 0.8364, 0.0818]]}}, "notes_on_the_results": {"notes": ["Through its 6 S, Li1 shares edges with 6 Li and 6 Y, and corners with 6 Bi. Through its 6 S, Li2 shares edges with 6 Li, 4 Y and 2 Bi, and corners with 6 Y. Through its 6 S, Y shares edges with 6 Li, 4 Y and 2 Bi, and corners with 6 Li. Through its 6 S, Bi shares edges with 6 Li and 6 Y, and corners with 6 Li.", "The formation energy is relative to bcc Li, hcp Y (ferromagnetic in r²SCAN, unlike the real metal; the moments lower that metal by about 40 meV per Y atom), rhombohedral Bi and orthorhombic S₈.", "No moments survive from a start with parallel spins.", "Whether the band gap is direct is left open, since the calculated cell is nearly 4 copies of a smaller one, whose bands it folds together."]}, "run_times": {"relaxation_and_ground_state": ["The learned potential PET-MAD, first guess at the structure, which DFT may not use (16 atoms): 12 s on 4 vCPUs (Intel Xeon).", "r²SCAN single point, 3 runs (16 atoms): from 9 s (3×3×3 k-mesh) to 17 s (5×5×5 k-mesh) on 4 vCPUs (Intel Xeon), summing to 38 s.", "r²SCAN relaxation (16 atoms, 3×3×3 k-mesh, 5 steps): 14 s on 4 vCPUs (Intel Xeon).", "r²SCAN single point with band energies, 2 runs (16 atoms, 3×3×3 k-mesh): 15 s (bands at 16 k-points) and 18 s (bands at 40 k-points) on 4 vCPUs (Intel Xeon).", "r²SCAN+SOC single point with band energies, 2 runs (16 atoms, 3×3×3 k-mesh): 9 s (bands at 10 k-points) and 11 s (with a search for the band edges over many further k-points) on 16 vCPUs (Intel Xeon).", "Together these used 12 vCPU-minutes."]}}